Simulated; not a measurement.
{"material": "amorphous SiO₂/largely crystalline HfO₂ with an oxide layer of 75% Nb and 25% La", "family": "dipole layers between amorphous silica and largely crystalline hafnia", "design": {"dopant": "Nb", "codopant": "La", "share": 25}, "added_cations_1e14_per_cm2": {"La": 1.81, "Nb": 5.44}, "method": "Learned potentials made this structure. NEP89 quenched the two films, and PET-MAD relaxed them, and then, with every mass set to 25 u, melted the middle of the stack at 5000 K, held it at 3200 K for 4.5 ps, cooled it to 1400 K in 9 ps and then to 100 K, and relaxed it. r²SCAN at 500 eV (PAW, Γ point, dipole correction) then relaxed it for up to 12 steps, towards 0.12 eV/Å. Atoms tagged 0 stayed where the potentials put them, and those tagged 2 moved as one body. The undoped stacks' and crystalline oxides' values were calculated beforehand in the DFT code, with the same PAW files. A threshold shift is the vacuum step of a blank, which is the same stack with a layer of HfO₂, less this stack's.", "check_against_measurements": "This method missed its check: for six elements, differences between mean shifts were 0.32 V off, where 0.25 was allowed and predicting no change gives 0.44. That supports a large change's direction, and not its size. The other quantities are unchecked. No measured shift was compared for Nb.", "limits": "There is no silicon channel, gate metal or fixed charge, and the layer was put at the interface by hand. The potentials have no explicit long-range electrostatics. PET-MAD's energies favour large dipoles more than r²SCAN's do, so it probably exaggerates differences between layers. The slab's free faces can set its gap. The melt's height is fixed by an assumed volume for each oxide, which the added thickness mostly repeats.", "note": "This is one small glass. Its step scatters from glass to glass by 0.6 to 1.2 V, depending on the layer, so only the mean of many is a prediction. A state's shares are as the DFT code divides it among the atoms, and another division would give other shares.", "zero_of_the_shifts": "The blank only adds HfO₂ to HfO₂, which should shift nothing, yet its vacuum step lies 0.26 ± 0.05 V from that of the stack with no layer, for an unknown cause. So the zero of these shifts is unsure by about that much, and those from the blank were mostly more negative than the measured ones. This layer's mean shift is negative from the blank and positive from the stack with no layer, so the calculation doesn't show which way it moves a threshold.", "threshold_shift_of_all_cells_V": {"mean": -0.256, "standard_error": 0.071, "cells": 127, "mean_from_the_stack_with_no_layer": 0.009}, "r2SCAN": {"vacuum_step_hafnia_less_silica_eV": -1.679, "slab_gap_eV": 3.552, "highest_filled_state_shares": {"O": 0.95, "Si": 0.01, "Hf": 0.03, "Nb": 0.01, "La": 0.0}, "lowest_empty_state_shares": {"O": 0.33, "Si": 0.0, "Hf": 0.06, "Nb": 0.6, "La": 0.01}, "threshold_shift_V": -0.324, "largest_force_left_eV_per_angstrom": 0.086, "dopants": {"La": {"effective_coordination_number": 5.37, "oxygen_bond_angstrom": 2.411, "share_of_its_oxygens_on_Si": 0.45, "share_of_its_oxygens_on_Hf": 0.36}, "Nb": {"effective_coordination_number": 5.01, "oxygen_bond_angstrom": 1.933, "share_of_its_oxygens_on_Si": 0.3, "share_of_its_oxygens_on_Hf": 0.52}}, "Si_O_Si_bridges": 43, "oxygens_on_one_Si": 10, "O_O_bonds": 0}, "structure_from_the_learned_potentials": {"cell_angstrom": [10.5, 10.5, 30.0], "elements": "O O Si O Si Si Si O O O O Si O O O O O O O Si O Si O Si O Si Si O O Si O Si O O O O O Si O O Si O Si Si O O Si O O O O Si Si O O O Si O Si O O O O O O O O Si O Si Si O Hf O O Hf O Hf O O Hf O Hf O O O O O Hf Hf O O Hf O O O O Hf O O Hf O O O O O O O Hf Hf O O O O Hf O Hf O Hf Hf O O Hf Hf Hf O O Hf O O Hf O Hf O O O O Hf O Hf O O O O Nb O Nb La O O La Nb O Nb O Nb O O Nb O O O O O O O O O O O", "tags": "01110001101101101001010101101101101111000100010111111011000110001001110122111111122221211221121121211211112212212122222112221121222221112211212111111111111111111111111111", "positions_angstrom": [[1.367, 3.552, 9.06], [1.914, 5.125, 11.236], [6.949, 4.744, 9.605], [4.258, 3.973, 11.779], [2.68, 0.043, 7.265], [1.785, 3.06, 7.563], [7.221, 2.867, 5.948], [4.593, 9.305, 13.081], [8.867, 8.344, 10.622], [1.906, 1.447, 7.496], [6.349, 8.625, 11.265], [4.894, 8.248, 11.897], [5.672, 4.278, 8.652], [0.024, 5.86, 12.867], [3.083, 3.157, 14.115], [3.459, 10.0, 8.611], [4.001, 1.33, 12.483], [0.466, 3.497, 6.638], [2.461, 7.602, 8.59], [1.151, 9.581, 16.14], [6.526, 1.433, 5.547], [1.065, 8.714, 13.465], [8.234, 2.994, 7.301], [7.607, 9.352, 10.551], [9.153, 5.465, 6.571], [5.256, 5.208, 12.13], [7.986, 0.713, 12.849], [6.089, 9.77, 6.781], [8.135, 0.134, 11.35], [4.879, 0.369, 13.411], [8.081, 5.749, 8.889], [10.454, 8.638, 10.736], [10.202, 3.624, 11.074], [5.876, 3.805, 6.161], [8.67, 10.375, 14.074], [0.608, 7.176, 10.716], [6.229, 5.5, 10.864], [1.265, 3.716, 10.681], [10.291, 7.312, 7.884], [7.688, 7.738, 7.359], [4.943, 3.433, 7.472], [4.73, 6.731, 12.439], [8.811, 6.591, 7.692], [9.366, 3.856, 6.418], [3.839, 0.305, 6.117], [3.78, 8.434, 10.737], [5.399, 0.698, 6.513], [2.067, 2.617, 11.546], [8.336, 4.687, 12.72], [5.734, 4.722, 13.621], [6.763, 9.169, 15.738], [1.221, 6.379, 11.957], [8.72, 3.485, 11.688], [5.242, 8.067, 8.571], [7.716, 3.521, 10.4], [1.602, 0.302, 17.113], [3.756, 8.474, 9.142], [8.5, 3.417, 5.029], [6.584, 8.789, 7.948], [6.412, 0.739, 13.127], [2.003, 7.481, 12.907], [1.533, 9.385, 6.968], [3.312, 3.668, 7.262], [7.314, 9.8, 8.997], [7.208, 1.879, 15.592], [0.505, 9.265, 9.361], [5.182, 1.82, 7.704], [9.14, 5.733, 13.651], [8.639, 2.191, 12.689], [3.346, 2.825, 12.554], [1.046, 8.33, 8.147], [0.424, 9.403, 12.113], [8.413, 9.656, 23.437], [4.915, 0.591, 24.964], [4.782, 1.608, 21.065], [1.402, 0.202, 19.457], [1.433, 6.796, 21.146], [5.057, 5.258, 19.588], [2.756, 6.91, 19.11], [3.114, 9.484, 19.343], [10.208, 2.729, 20.811], [10.16, 5.524, 23.155], [1.408, 4.405, 23.441], [3.163, 0.268, 23.152], [3.161, 5.515, 23.146], [1.412, 9.375, 21.248], [10.163, 0.273, 23.144], [10.445, 4.123, 19.31], [6.349, 7.58, 17.322], [6.662, 6.991, 24.537], [1.41, 0.59, 24.965], [5.005, 0.86, 17.556], [4.794, 0.23, 19.537], [1.408, 3.032, 24.915], [10.213, 6.551, 19.378], [10.026, 9.697, 16.179], [4.907, 3.033, 24.919], [8.48, 5.332, 19.619], [3.16, 2.989, 22.959], [6.851, 6.558, 19.1], [6.655, 2.625, 20.909], [8.41, 5.844, 24.971], [4.881, 6.845, 20.82], [1.42, 4.165, 21.296], [3.352, 6.011, 15.523], [1.384, 1.576, 21.015], [10.161, 8.247, 22.958], [6.661, 8.245, 22.954], [6.639, 8.015, 20.758], [10.162, 6.994, 24.543], [4.912, 5.842, 24.96], [4.916, 9.368, 21.259], [10.163, 2.997, 22.957], [8.523, 4.132, 21.264], [3.162, 6.988, 24.534], [3.162, 8.241, 22.95], [10.163, 1.74, 24.539], [6.663, 0.272, 23.147], [6.663, 1.738, 24.542], [3.129, 2.79, 20.822], [8.533, 1.619, 21.055], [8.413, 0.59, 24.965], [1.412, 9.655, 23.436], [3.162, 1.738, 24.543], [10.126, 8.027, 20.828], [4.766, 5.99, 17.732], [8.411, 8.285, 24.91], [3.14, 8.11, 20.823], [4.911, 8.283, 24.908], [8.414, 3.032, 24.912], [4.911, 4.4, 23.44], [6.663, 5.52, 23.149], [8.412, 4.407, 23.442], [1.661, 8.165, 16.69], [8.311, 9.386, 21.161], [3.064, 1.533, 19.157], [1.414, 8.284, 24.909], [4.913, 9.654, 23.436], [4.901, 4.082, 21.321], [8.508, 0.209, 19.507], [1.414, 5.843, 24.966], [6.364, 6.22, 15.823], [6.657, 2.993, 22.962], [8.37, 6.877, 21.04], [5.022, 5.069, 15.344], [1.699, 9.781, 14.562], [10.334, 4.773, 16.821], [3.127, 2.117, 16.262], [10.138, 1.417, 19.076], [9.66, 5.174, 15.108], [9.403, 1.435, 16.156], [8.672, 8.489, 15.145], [7.912, 0.339, 17.519], [1.404, 5.479, 19.718], [10.412, 8.046, 14.373], [3.138, 7.054, 17.128], [6.658, 1.083, 19.622], [8.417, 7.618, 16.731], [6.304, 0.482, 16.287], [8.21, 7.05, 13.925], [0.525, 3.104, 16.492], [4.658, 0.629, 15.006], [3.139, 4.351, 19.438], [4.903, 3.577, 16.359], [6.682, 4.033, 19.457], [8.69, 4.738, 17.62], [1.398, 5.561, 17.558], [10.195, 9.389, 19.338], [4.434, 8.335, 16.92], [6.314, 9.04, 19.006]]}, "structure_after_r2SCAN": {"cell_angstrom": [10.5, 10.5, 30.0], "elements": "O O Si O Si Si Si O O O O Si O O O O O O O Si O Si O Si O Si Si O O Si O Si O O O O O Si O O Si O Si Si O O Si O O O O Si Si O O O Si O Si O O O O O O O O Si O Si Si O Hf O O Hf O Hf O O Hf O Hf O O O O O Hf Hf O O Hf O O O O Hf O O Hf O O O O O O O Hf Hf O O O O Hf O Hf O Hf Hf O O Hf Hf Hf O O Hf O O Hf O Hf O O O O Hf O Hf O O O O Nb O Nb La O O La Nb O Nb O Nb O O Nb O O O O O O O O O O O", "tags": "01110001101101101001010101101101101111000100010111111011000110001001110122111111122221211221121121211211112212212122222112221121222221112211212111111111111111111111111111", "positions_angstrom": [[1.367, 3.552, 9.06], [1.979, 5.236, 11.114], [6.935, 4.781, 9.598], [4.265, 4.102, 11.777], [2.68, 0.043, 7.265], [1.785, 3.06, 7.563], [7.221, 2.867, 5.948], [4.551, 9.429, 13.041], [8.85, 8.435, 10.689], [1.906, 1.447, 7.496], [6.353, 8.763, 11.296], [4.903, 8.341, 11.902], [5.672, 4.278, 8.652], [0.264, 5.828, 12.98], [3.054, 3.24, 14.06], [3.459, 10.0, 8.611], [4.048, 1.464, 12.372], [0.466, 3.497, 6.638], [2.461, 7.602, 8.59], [1.281, 9.83, 15.968], [6.526, 1.433, 5.547], [1.211, 8.841, 13.365], [8.234, 2.994, 7.301], [7.608, 9.446, 10.55], [9.153, 5.465, 6.571], [5.296, 5.307, 12.116], [8.006, 0.845, 12.704], [6.089, 9.77, 6.781], [8.164, 0.308, 11.199], [4.894, 0.492, 13.312], [8.081, 5.749, 8.889], [10.441, 8.686, 10.745], [10.224, 3.769, 11.032], [5.876, 3.805, 6.161], [8.757, 10.487, 13.866], [0.492, 7.183, 10.775], [6.222, 5.592, 10.817], [1.289, 3.816, 10.653], [10.291, 7.312, 7.884], [7.688, 7.738, 7.359], [4.943, 3.433, 7.472], [4.814, 6.833, 12.477], [8.811, 6.591, 7.692], [9.366, 3.856, 6.418], [3.839, 0.305, 6.117], [3.793, 8.444, 10.731], [5.399, 0.698, 6.513], [2.056, 2.727, 11.549], [8.442, 4.862, 12.668], [5.84, 4.804, 13.57], [6.902, 9.423, 15.564], [1.302, 6.44, 11.936], [8.759, 3.63, 11.661], [5.242, 8.067, 8.571], [7.704, 3.584, 10.421], [1.745, 0.547, 16.931], [3.756, 8.474, 9.142], [8.5, 3.417, 5.029], [6.584, 8.789, 7.948], [6.44, 0.787, 12.987], [2.118, 7.598, 12.786], [1.533, 9.385, 6.968], [3.312, 3.668, 7.262], [7.314, 9.8, 8.997], [7.303, 2.11, 15.221], [0.505, 9.265, 9.361], [5.182, 1.82, 7.704], [9.296, 5.843, 13.631], [8.681, 2.326, 12.661], [3.358, 2.935, 12.514], [1.046, 8.33, 8.147], [0.494, 9.507, 12.049], [8.541, 10.011, 23.173], [5.043, 0.946, 24.7], [4.918, 1.956, 20.808], [1.533, 0.521, 19.231], [1.571, 7.175, 20.874], [5.12, 5.632, 19.371], [3.021, 7.156, 18.9], [3.26, 9.796, 19.1], [10.357, 3.07, 20.536], [10.288, 5.879, 22.891], [1.536, 4.76, 23.177], [3.291, 0.623, 22.888], [3.289, 5.87, 22.882], [1.537, 9.733, 20.989], [10.291, 0.628, 22.88], [10.753, 4.376, 18.964], [6.467, 7.885, 17.08], [6.79, 7.346, 24.273], [1.538, 0.945, 24.701], [5.183, 1.163, 17.35], [4.942, 0.556, 19.294], [1.536, 3.387, 24.651], [10.334, 6.811, 19.159], [10.159, 9.996, 15.948], [5.035, 3.388, 24.655], [8.516, 5.698, 19.387], [3.288, 3.344, 22.695], [6.92, 6.912, 18.898], [6.778, 2.966, 20.649], [8.538, 6.198, 24.707], [5.017, 7.205, 20.627], [1.546, 4.542, 21.045], [3.524, 6.27, 15.294], [1.532, 1.931, 20.786], [10.289, 8.601, 22.694], [6.789, 8.6, 22.69], [6.767, 8.393, 20.513], [10.29, 7.349, 24.279], [5.04, 6.197, 24.696], [5.059, 9.73, 21.011], [10.291, 3.352, 22.693], [8.69, 4.493, 20.984], [3.291, 7.343, 24.27], [3.29, 8.596, 22.686], [10.291, 2.095, 24.275], [6.791, 0.627, 22.883], [6.791, 2.093, 24.278], [3.262, 3.115, 20.568], [8.666, 1.99, 20.786], [8.541, 0.945, 24.701], [1.54, 10.01, 23.172], [3.29, 2.093, 24.279], [10.251, 8.357, 20.561], [4.925, 6.244, 17.436], [8.539, 8.64, 24.646], [3.282, 8.448, 20.576], [5.039, 8.638, 24.644], [8.542, 3.387, 24.649], [5.039, 4.755, 23.176], [6.791, 5.874, 22.885], [8.54, 4.762, 23.178], [1.762, 8.427, 16.577], [8.442, 9.758, 20.897], [3.195, 1.847, 18.905], [1.542, 8.639, 24.645], [5.041, 10.009, 23.172], [4.995, 4.438, 21.078], [8.657, 0.571, 19.236], [1.542, 6.198, 24.702], [6.602, 6.497, 15.629], [6.785, 3.348, 22.698], [8.489, 7.256, 20.801], [5.218, 5.331, 15.288], [1.856, 9.962, 14.399], [10.492, 4.924, 16.791], [3.26, 2.367, 16.201], [10.308, 1.735, 18.875], [9.67, 5.252, 15.102], [9.516, 1.746, 15.668], [8.844, 8.701, 15.001], [8.095, 0.738, 17.231], [1.568, 5.812, 19.472], [10.615, 8.176, 14.339], [3.267, 7.315, 16.876], [6.802, 1.425, 19.376], [8.561, 7.922, 16.627], [6.454, 0.753, 16.062], [8.448, 7.234, 13.802], [0.668, 3.278, 16.364], [4.732, 0.822, 14.891], [3.269, 4.635, 19.171], [5.081, 3.834, 16.274], [6.748, 4.406, 19.247], [8.796, 4.922, 17.53], [1.577, 5.85, 17.334], [10.322, 9.698, 19.069], [4.541, 8.622, 16.689], [6.439, 9.396, 18.745]]}, "run_times": ["melt and quench of 2 cells with the learned potential PET-MAD, 64 runs (170 atoms): 2,543 to 5,488 s each on 4 vCPUs (AMD EPYC, Intel Xeon).", "r²SCAN relaxation, 128 runs (170 atoms): 110 to 845 s each on 16 vCPUs (AMD EPYC, Intel Xeon).", "HSE06 single point, 4 runs (170 atoms): 463 to 545 s each on 16 vCPUs (AMD EPYC)."]}